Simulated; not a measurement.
{"material": "Er on AlN(10-10)", "family": "contacts to nitride semiconductors", "design": {"semiconductor": "AlN", "face": "(10-10)", "contact": "Er"}, "name": "Er on AlN(10-10)", "semiconductor": "AlN", "semiconductor_face": "(10-10)", "contact": "Er", "contact_structure": "hcp", "contact_space_group": "P6_3/mmc", "spin": "none, so any magnetic order is left out", "terminating_element": null, "segregated_element": null, "method": "Periodic cells of alternating semiconductor and contact, each with two interfaces and its own orientation of the contact, which takes the strain. The learned potential PET-MAD chose each cell's endings and arrangement. Our DFT code then relaxed all but the semiconductor's middle in r²SCAN (PAW, 480 eV). That build's own runs of the bulk crystals set its energies and levels against tables of the crystals' lattices, energies of formation and HSE06 band edges. Those tables and the comparison with measurements were made beforehand, with older builds of our DFT code. A barrier joins r²SCAN's Fermi level to the bulk's HSE06 band edges through the electrostatic potential in that middle, with spin–orbit coupling in the valence edge. It and the interface energy are means of the cell's two interfaces. The interface energy is against the bulk semiconductor and the strained contact, whose strain energy is r²SCAN's, at the chemical potentials given, which are in the middle of any range that is left free, and against the pure element for any added atoms. What any stress in that crystal adds to their difference is taken out. The comparison with measurements doesn't test that strain energy. The interface energy with no reservoir has each cell at the potentials that favour it least, of those that the two crystals allow. A relaxation has settled once its forces are under 0.12 eV/Å and the next step promises under 0.03 eV, or once they are under 0.35 eV/Å and two steps have gained under 0.03 eV.", "check_against_measurements": {"summary": "This method failed its comparison with measurements on such contacts. Against published electron barriers of 13 contacts on GaN and AlN, it was 1.16 eV off (root mean square), though studies of n-type and p-type layers differ by more than that among themselves. Within one study, the difference between two contacts was 1.00 eV off, which is worse than the 0.42 eV of predicting none. AlGaN₂, BN, most compounds and interface energies are unchecked. That comparison came before the search was made to favour stoichiometric faces, and a rerun of most of its cases was still worse than predicting none. The calculated gaps of GaN and AlN are 3.15 and 5.61 eV, against a measured 3.43 (Liu et al., MRS Proceedings) and 6.02 (Physical Review B 82, 075208, 2010). So these values are this method's, and aren't known to be a real contact's.", "properties": {}}, "notes": ["the 4f electrons of Er are held in the core, as for a trivalent atom", "every interface is clean and at 0 K; the search lets the outer 3 to 4 Å of each crystal mix, which for a reactive metal can take up most or all of the contact, as that may be only 11 Å thick", "the search is short and can miss the lowest arrangement, and the barriers have no image lowering or band bending", "the k-mesh is shifted to leave out the zone's centre, so states at a band's very edge aren't sampled; a negative barrier means that the Fermi level lies in the band, and its size is rough", "VASP supplied the band edges' small steps from the k-mesh to the true extrema, and the spin–orbit shift", "the learned potential was given Y in place of Er", "in choosing the cells, any more or less N than a stoichiometric face has was priced at whichever end of the semiconductor's range of chemical potentials favours it least"], "caution": "Some of these results are doubtful; see the notes after them.", "electron_barrier_eV": 2.45, "hole_barrier_eV": 3.16, "hse06_band_gap_eV": 5.61, "interface_energy_J_per_m2": 0.29, "interface_energy_with_no_reservoir_J_per_m2": 0.71, "values_are": "means over the cells", "cells_without_a_result": 0, "barrier_standard_error_eV": 0.27, "barrier_standard_error_is": "from the 0.27 eV by which such a contact's cells usually scatter", "chemical_potentials_against_the_elements_eV": {"Al": -1.63, "N": -1.63, "Er": 0.0}, "cells": [{"contact_face": "(10-11)", "contact_strains_percent": [-2.8, -6.7], "area_angstrom2": 61.8, "formula": "Al71Er28N73", "electron_barrier_eV": 2.45, "hole_barrier_eV": 3.16, "interface_energy_J_per_m2": 0.29, "rough_electron_barriers_at_the_semiconductors_upper_and_lower_faces_from_the_field_in_its_middle_eV": [2.66, 2.23], "k_mesh": [4, 4, 1], "largest_force_eV_per_angstrom": 0.156, "relaxation_settled": true, "thickest_mixed_layer_angstrom": 2.3, "contact_atoms": 28, "contact_atoms_over_3.6_angstrom_from_the_semiconductors": 8, "structure_from_the_learned_potential": {"lattice_angstrom": [[-6.212, 0.0, 0.0], [-3.106, -9.947, 0.0], [2.65, 3.126, 37.885]], "species": ["Er", "Er", "Er", "Al", "Er", "Er", "Er", "Er", "Er", "N", "N", "N", "Al", "N", "Al", "Al", "N", "N", "N", "Al", "N", "Al", "Al", "Al", "Al", "Al", "N", "N", "N", "Al", "Al", "N", "N", "N", "N", "N", "Al", "Al", "Al", "Al", "Al", "N", "Al", "N", "Al", "N", "Al", "N", "Al", "N", "Al", "N", "Al", "N", "Al", "N", "Al", "N", "Al", "N", "Al", "N", "Al", "N", "Al", "N", "Al", "N", "Al", "N", "Al", "N", "Al", "N", "Al", "N", "Al", "N", "Al", "N", "Al", "N", "Al", "N", "Al", "N", "Al", "N", "Al", "N", "Al", "N", "Al", "N", "Al", "N", "Al", "N", "Al", "N", "Al", "N", "Al", "N", "Al", "N", "Al", "N", "Al", "N", "Al", "N", "Al", "N", "Al", "N", "Al", "N", "Al", "N", "Al", "Al", "Al", "Al", "N", "N", "N", "N", "N", "N", "N", "Al", "Al", "Al", "N", "Al", "Al", "Al", "Al", "N", "N", "N", "Al", "N", "N", "Al", "Al", "N", "N", "N", "Er", "Er", "Er", "N", "Er", "Er", "Al", "Er", "Er", "Er", "Er", "Er", "Er", "Er", "Er", "Er", "Er", "Er", "Er", "Er", "Er", "Er"], "cartesian_positions_angstrom": [[-4.977, -2.693, -16.18], [-2.896, -9.32, -15.951], [-3.84, -5.951, -15.728], [-6.298, -4.726, -14.05], [-1.328, -1.892, -13.262], [-4.49, -1.338, -13.258], [-4.685, -8.087, -13.133], [-7.703, -7.563, -13.133], [-3.169, -4.783, -11.84], [-3.084, -7.074, -11.387], [-3.094, -1.981, -11.338], [-6.209, -1.852, -11.306], [-6.274, -5.044, -11.284], [-6.222, -6.979, -11.263], [-3.063, -0.011, -11.159], [-6.183, 0.054, -11.178], [-4.768, -4.384, -10.359], [-1.535, -4.383, -10.338], [-4.639, -9.325, -10.305], [-4.704, -2.508, -10.326], [-7.726, -9.383, -10.276], [-1.524, -2.511, -10.298], [-4.638, -7.412, -10.283], [-7.769, -7.476, -10.252], [-4.676, -4.948, -8.542], [-7.774, -4.959, -8.536], [-4.66, -1.907, -8.551], [-1.552, -1.885, -8.546], [-4.652, -6.848, -8.526], [-1.545, 0.007, -8.482], [-4.651, -0.017, -8.469], [-7.771, -6.859, -8.519], [-3.116, -4.374, -7.649], [-3.101, -9.346, -7.622], [-6.224, -4.379, -7.628], [-6.205, -9.346, -7.622], [-3.107, -2.486, -7.623], [-6.213, -2.491, -7.616], [-6.209, -7.444, -7.61], [-3.107, -7.444, -7.602], [-3.107, -4.956, -5.827], [-3.106, -6.856, -5.834], [-6.213, -4.96, -5.82], [-6.211, -6.86, -5.838], [-3.106, -9.936, -5.81], [-6.212, -1.886, -5.844], [-6.21, -9.935, -5.811], [-3.106, -1.887, -5.847], [-4.659, -7.446, -4.931], [-4.659, -9.345, -4.931], [-7.765, -7.446, -4.931], [-7.765, -9.345, -4.931], [-1.553, -2.472, -4.931], [-1.553, -4.371, -4.931], [-4.659, -2.472, -4.931], [-4.659, -4.371, -4.931], [-1.553, -4.959, -3.138], [-7.765, -6.858, -3.138], [-4.659, -4.959, -3.138], [-4.659, -6.858, -3.138], [-7.765, -9.932, -3.138], [-4.659, -1.885, -3.138], [-4.659, -9.932, -3.138], [-1.553, -1.885, -3.138], [-3.106, -7.446, -2.242], [-3.106, -9.345, -2.242], [-6.212, -7.446, -2.242], [-6.212, -9.345, -2.242], [-6.212, -2.472, -2.242], [-6.212, -4.371, -2.242], [-3.106, -2.472, -2.242], [-3.106, -4.371, -2.242], [-6.212, -4.959, -0.448], [-6.212, -6.858, -0.448], [-3.106, -4.959, -0.448], [-3.106, -6.858, -0.448], [-6.212, -9.932, -0.448], [-3.106, -1.885, -0.448], [-3.106, -9.932, -0.448], [-6.212, -1.885, -0.448], [-7.765, -7.446, 0.448], [-7.765, -9.345, 0.448], [-4.659, -7.446, 0.448], [-4.659, -9.345, 0.448], [-4.659, -2.472, 0.448], [-4.659, -4.371, 0.448], [-1.553, -2.472, 0.448], [-1.553, -4.371, 0.448], [-4.659, -4.959, 2.242], [-4.659, -6.858, 2.242], [-1.553, -4.959, 2.242], [-7.765, -6.858, 2.242], [-4.659, -9.932, 2.242], [-1.553, -1.885, 2.242], [-7.765, -9.932, 2.242], [-4.659, -1.885, 2.242], [-6.212, -7.446, 3.138], [-6.212, -9.345, 3.138], [-3.106, -7.446, 3.138], [-3.106, -9.345, 3.138], [-3.106, -2.472, 3.138], [-3.106, -4.371, 3.138], [-6.212, -2.472, 3.138], [-6.212, -4.371, 3.138], [-3.106, -4.959, 4.931], [-3.106, -6.858, 4.931], [-6.212, -4.959, 4.931], [-6.212, -6.858, 4.931], [-3.106, -9.932, 4.931], [-6.212, -1.885, 4.931], [-6.212, -9.932, 4.931], [-3.106, -1.885, 4.931], [-4.658, -7.446, 5.819], [-4.659, -9.346, 5.84], [-7.763, -7.442, 5.827], [-7.767, -9.342, 5.836], [-1.556, -2.469, 5.825], [-1.552, -4.368, 5.832], [-4.656, -2.473, 5.822], [-4.661, -4.37, 5.831], [-4.658, -4.965, 7.606], [-7.761, -4.963, 7.606], [-4.667, 0.007, 7.609], [-1.552, 0.011, 7.618], [-4.65, -6.863, 7.616], [-4.653, -1.887, 7.629], [-7.759, -6.86, 7.64], [-1.557, -1.882, 7.64], [-3.1, -4.352, 8.498], [-6.215, -4.388, 8.529], [-6.223, -9.33, 8.516], [-6.197, -7.429, 8.53], [-6.211, -2.487, 8.508], [-3.101, -7.463, 8.52], [-3.107, -9.358, 8.543], [-3.103, -2.454, 8.545], [-3.119, -5.012, 10.219], [-6.182, -4.997, 10.304], [-6.265, -9.871, 10.274], [-6.165, -1.892, 10.286], [-6.1, -6.889, 10.349], [-3.162, -6.894, 10.299], [-6.196, -0.012, 10.309], [-3.149, -1.815, 10.384], [-4.628, -4.376, 11.154], [-4.671, -2.51, 11.174], [-4.616, -7.509, 11.244], [-1.596, -4.701, 11.296], [-4.693, -9.455, 11.323], [-7.824, -9.422, 11.418], [-1.465, -2.551, 11.743], [-7.735, -6.997, 11.807], [-3.401, -0.274, 13.058], [-4.252, -7.175, 13.17], [-3.997, -4.924, 13.212], [-3.337, -9.285, 13.238], [-5.365, -2.254, 14.013], [-5.615, -7.557, 15.14], [-6.944, -4.373, 15.575], [-1.519, -1.196, 15.792], [-3.923, -3.562, 16.388], [-4.674, -0.179, 16.352], [-2.625, -6.939, 15.896], [-5.037, -5.805, 18.525], [-6.118, -2.404, 18.733], [-4.068, -8.976, 18.442], [-1.969, -4.887, 19.032], [-3.008, -1.557, 19.081], [-7.26, -8.124, 19.012], [-3.298, -6.967, 21.626], [-4.208, -3.686, 21.403], [-5.333, -0.333, 21.413]]}, "structure_relaxed_in_r2scan": {"lattice_angstrom": [[-6.212, 0.0, 0.0], [-3.106, -9.947, 0.0], [2.466, 3.481, 37.482]], "species": ["Er", "Er", "Er", "Al", "Er", "Er", "Er", "Er", "Er", "N", "N", "N", "Al", "N", "Al", "Al", "N", "N", "N", "Al", "N", "Al", "Al", "Al", "Al", "Al", "N", "N", "N", "Al", "Al", "N", "N", "N", "N", "N", "Al", "Al", "Al", "Al", "Al", "N", "Al", "N", "Al", "N", "Al", "N", "Al", "N", "Al", "N", "Al", "N", "Al", "N", "Al", "N", "Al", "N", "Al", "N", "Al", "N", "Al", "N", "Al", "N", "Al", "N", "Al", "N", "Al", "N", "Al", "N", "Al", "N", "Al", "N", "Al", "N", "Al", "N", "Al", "N", "Al", "N", "Al", "N", "Al", "N", "Al", "N", "Al", "N", "Al", "N", "Al", "N", "Al", "N", "Al", "N", "Al", "N", "Al", "N", "Al", "N", "Al", "N", "Al", "N", "Al", "N", "Al", "N", "Al", "N", "Al", "Al", "Al", "Al", "N", "N", "N", "N", "N", "N", "N", "Al", "Al", "Al", "N", "Al", "Al", "Al", "Al", "N", "N", "N", "Al", "N", "N", "Al", "Al", "N", "N", "N", "Er", "Er", "Er", "N", "Er", "Er", "Al", "Er", "Er", "Er", "Er", "Er", "Er", "Er", "Er", "Er", "Er", "Er", "Er", "Er", "Er", "Er"], "cartesian_positions_angstrom": [[-4.769, -2.988, -16.049], [-2.815, -9.718, -15.575], [-3.699, -6.336, -15.752], [-6.054, -5.141, -14.012], [-0.503, -2.241, -13.365], [-3.529, -1.288, -13.518], [-4.722, -8.136, -13.057], [-7.708, -7.75, -13.006], [-3.129, -4.78, -11.865], [-3.083, -7.046, -11.394], [-3.113, -1.917, -11.278], [-6.224, -1.888, -11.209], [-6.232, -5.073, -11.283], [-6.215, -7.0, -11.215], [-3.088, 0.027, -11.106], [-6.155, -0.026, -11.22], [-4.717, -4.403, -10.366], [-1.525, -4.389, -10.358], [-4.603, -9.322, -10.316], [-4.686, -2.508, -10.358], [-7.764, -9.347, -10.252], [-1.555, -2.495, -10.329], [-4.617, -7.417, -10.277], [-7.784, -7.455, -10.23], [-4.66, -4.942, -8.563], [-7.772, -4.942, -8.56], [-4.659, -1.907, -8.539], [-1.556, -1.889, -8.533], [-4.644, -6.846, -8.51], [-1.535, 0.006, -8.513], [-4.662, -0.016, -8.485], [-7.773, -6.842, -8.493], [-3.109, -4.369, -7.642], [-3.103, -9.345, -7.607], [-6.215, -4.379, -7.633], [-6.202, -9.345, -7.627], [-3.108, -2.479, -7.632], [-6.213, -2.488, -7.633], [-6.205, -7.44, -7.619], [-3.105, -7.443, -7.598], [-3.107, -4.953, -5.838], [-3.107, -6.853, -5.822], [-6.213, -4.957, -5.836], [-6.211, -6.859, -5.831], [-3.108, -9.94, -5.818], [-6.212, -1.888, -5.837], [-6.21, -9.934, -5.827], [-3.107, -1.884, -5.836], [-4.659, -7.446, -4.931], [-4.659, -9.345, -4.931], [-7.765, -7.446, -4.931], [-7.765, -9.345, -4.931], [-1.553, -2.472, -4.931], [-1.553, -4.371, -4.931], [-4.659, -2.472, -4.931], [-4.659, -4.371, -4.931], [-1.553, -4.959, -3.138], [-7.765, -6.858, -3.138], [-4.659, -4.959, -3.138], [-4.659, -6.858, -3.138], [-7.765, -9.932, -3.138], [-4.659, -1.885, -3.138], [-4.659, -9.932, -3.138], [-1.553, -1.885, -3.138], [-3.106, -7.446, -2.242], [-3.106, -9.345, -2.242], [-6.212, -7.446, -2.242], [-6.212, -9.345, -2.242], [-6.212, -2.472, -2.242], [-6.212, -4.371, -2.242], [-3.106, -2.472, -2.242], [-3.106, -4.371, -2.242], [-6.212, -4.959, -0.448], [-6.212, -6.858, -0.448], [-3.106, -4.959, -0.448], [-3.106, -6.858, -0.448], [-6.212, -9.932, -0.448], [-3.106, -1.885, -0.448], [-3.106, -9.932, -0.448], [-6.212, -1.885, -0.448], [-7.765, -7.446, 0.448], [-7.765, -9.345, 0.448], [-4.659, -7.446, 0.448], [-4.659, -9.345, 0.448], [-4.659, -2.472, 0.448], [-4.659, -4.371, 0.448], [-1.553, -2.472, 0.448], [-1.553, -4.371, 0.448], [-4.659, -4.959, 2.242], [-4.659, -6.858, 2.242], [-1.553, -4.959, 2.242], [-7.765, -6.858, 2.242], [-4.659, -9.932, 2.242], [-1.553, -1.885, 2.242], [-7.765, -9.932, 2.242], [-4.659, -1.885, 2.242], [-6.212, -7.446, 3.138], [-6.212, -9.345, 3.138], [-3.106, -7.446, 3.138], [-3.106, -9.345, 3.138], [-3.106, -2.472, 3.138], [-3.106, -4.371, 3.138], [-6.212, -2.472, 3.138], [-6.212, -4.371, 3.138], [-3.106, -4.959, 4.931], [-3.106, -6.858, 4.931], [-6.212, -4.959, 4.931], [-6.212, -6.858, 4.931], [-3.106, -9.932, 4.931], [-6.212, -1.885, 4.931], [-6.212, -9.932, 4.931], [-3.106, -1.885, 4.931], [-4.658, -7.448, 5.828], [-4.658, -9.348, 5.834], [-7.764, -7.443, 5.837], [-7.766, -9.343, 5.831], [-1.556, -2.47, 5.837], [-1.552, -4.37, 5.826], [-4.656, -2.473, 5.832], [-4.66, -4.37, 5.823], [-4.659, -4.962, 7.612], [-7.763, -4.957, 7.618], [-4.664, 0.01, 7.621], [-1.552, 0.015, 7.632], [-4.651, -6.86, 7.61], [-4.654, -1.884, 7.621], [-7.764, -6.855, 7.635], [-1.559, -1.879, 7.635], [-3.104, -4.349, 8.492], [-6.212, -4.38, 8.516], [-6.22, -9.329, 8.518], [-6.202, -7.43, 8.532], [-6.212, -2.481, 8.519], [-3.105, -7.457, 8.536], [-3.103, -9.352, 8.537], [-3.108, -2.45, 8.561], [-3.126, -4.99, 10.239], [-6.18, -4.97, 10.314], [-6.254, -9.875, 10.296], [-6.175, -1.896, 10.282], [-6.107, -6.864, 10.317], [-3.179, -6.872, 10.297], [-6.186, -0.009, 10.323], [-3.156, -1.82, 10.37], [-4.63, -4.367, 11.171], [-4.682, -2.492, 11.21], [-4.642, -7.5, 11.236], [-1.592, -4.674, 11.266], [-4.671, -9.433, 11.289], [-7.801, -9.374, 11.386], [-1.492, -2.54, 11.701], [-7.73, -7.014, 11.728], [-3.452, -0.3, 13.105], [-4.43, -7.158, 13.142], [-4.017, -4.946, 13.223], [-3.377, -9.227, 13.226], [-5.434, -2.196, 13.96], [-5.703, -7.513, 14.995], [-7.011, -4.329, 15.498], [-1.53, -1.138, 15.689], [-3.995, -3.5, 16.273], [-4.661, -0.142, 16.261], [-2.67, -6.907, 15.971], [-5.144, -5.753, 18.258], [-6.187, -2.372, 18.544], [-4.124, -8.965, 18.249], [-1.983, -4.875, 18.789], [-3.095, -1.578, 18.892], [-7.292, -8.14, 18.916], [-3.332, -6.914, 21.004], [-4.27, -3.777, 21.159], [-5.386, -0.309, 21.25]]}}], "notes_on_the_results": {"notes": ["a thin film of so reactive a metal may not keep the strain whose energy is taken out of the interface energy, and that strain energy is worth about 0.2 J/m², or 19% of a typical 1 J/m²", "in its cell the two crystals have mixed, so the interface isn't abrupt: the barrier there is that of the mixed layer found, and not of the contact's own crystal and face, and the interface energy includes the heat of that reaction, as far as this thin cell and short search let it go", "the search could add or remove atoms at the chemical potentials given, as if from a reservoir, and the interface energy includes what that gained; had the two crystals been their only source, with pure elements left over, the same cells would give 0.71 J/m², or less if those elements reacted in turn", "the learned potential has this contact's own cell up to 4% from r²SCAN's, so its choice of cells is less sure", "the bulk lattices, and any relaxation that isn't's, with its printed forces, are from older builds, which hold a lanthanide's 4f shell in the core by other PAW files: pslibrary's, with an added f projector"]}, "run_times": ["structure search with the learned potential PET-MAD (172 atoms): 540 s on 16 vCPUs (Intel Xeon).", "r²SCAN relaxation in our DFT code (172 atoms): 413 s on 16 vCPUs (Intel Xeon).", "r²SCAN single point of a contact's cell in our DFT code (172 atoms): 87 s on 16 vCPUs (AMD EPYC).", "r²SCAN single point of the bulk semiconductor in our DFT code (4 atoms): 5 s on 16 vCPUs (Intel Xeon).", "r²SCAN single points of the bulk references in our DFT code (4 atoms): 5 s on 8 vCPUs (AMD EPYC).", "r²SCAN single points of the bulk references in our DFT code, 3 runs (1 to 2 atoms): 4 to 7 s each on 16 vCPUs (AMD EPYC, Intel Xeon).", "r²SCAN relaxation of the bulk contact, strained and unstrained, in our DFT code (2 atoms): 47 s on 4 vCPUs (AMD EPYC)."]}